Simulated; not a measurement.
{"film": "amorphous In–Ga–Zn oxide (In:Ga:Zn = 2:2:1)", "defect": "one added H", "method": "Plane-wave PAW DFT in VASP 6.6.1, with the potentials In_d, Ga_d_GW, Zn, O and H, at 450 eV, in a periodic amorphous cell of about 72 metal atoms, made self-consistent at the one k-point (¼, ¼, ¼). Each run begins with a rough one in PBEsol, which in a charged cell gives a BRMIX warning, as it starts from neutral atoms. Every run is a single point at a structure that r²SCAN relaxed in our DFT code, in a cell that a learned potential had quenched. A defect's structure is a minimum from a search about one site. It needn't be the lowest there, nor its charge the stable one. The cell has one defect for about 100 O, and a uniform background cancels any charge. Its O are matched to the perfect film's by the least movement, which also names any vacant site, and a distance from the defect is from the nearest of that site and its H. r²SCAN and LAK are meta-GGAs, and HSE06 is a screened hybrid. A quadrupole coupling, as NMR sees it, is C_Q = eQV_zz/h, where V_zz is the largest principal value in size of the electric field gradient at the nucleus, with the atoms at rest and no spin. η is that tensor's asymmetry, from 0 to 1, and near 1 the sign of C_Q means little. Q is 2.85783 for ²H, −25.58 for ¹⁷O, 772 for ¹¹⁵In, 107 for ⁷¹Ga and 122 for ⁶⁷Zn, in mb (Pyykkö, Mol. Phys. 116, 1328, 2018), the last good to 8%. The cores are frozen, so their polarisation is left out. The atoms described are any H, any hydroxyl's O, the nearest metal to any H on metal and, where electrons are trapped, the nearby metal or pair of metals whose spheres gain most s electrons in r²SCAN. Beside an H, those must also match the metals that hold the electrons in our DFT code. If that leaves no O or no metal, the most changed one is added, which is that within 4 Å whose 1s level the defect moves most, up or down. In, Ga and Zn count as bonded to O within 2.65, 2.35 and 2.5 Å, and to H within 2.45, 2.2 and 2.25, and H to O within 1.3.", "film's_making": "The film is modelled by 8 cubic, periodic and stoichiometric cells of 168 atoms, with no surface and no hydrogen of their own. A learned potential cooled each from a melt, at 10 K/ps from 1,900 to 700 K, at no pressure. r²SCAN relaxed the cells to zero pressure, though a cube keeps a shear stress of about 1 GPa, and aged them: it put a vacancy (neutral, and +2) or a proton at each O, or a hydride beside each metal atom, relaxed, undid that and relaxed again, and kept any form that was over 0.04 eV lower with no O–O or metal–metal bond. A wider search can still find lower ones. A sputtered or ALD film isn't made so, and its structure may differ.", "known_errors": "Against PySCF's r²SCAN with all electrons in 11 small molecules, the gradients at In, Ga and Zn were on average 10 to 12% too small with the usual potentials, and 2 to 4% with semicore ones, which free the next s and p shells. With either they were about 4% too small at O, and 3% too large at H. In four cells of amorphous InGaZnO₄, semicore potentials raised In's by 10%, Ga's by 9% and Zn's by 4%. No value here is corrected for that. In five defects' cells with the usual potentials, a cutoff of 600 eV or four k-points moved an element's in r²SCAN by under 1% on average. No larger cell was tried, and no second code has repeated a film.", "lab_check": "Against seven measured couplings of Zn, Ga and O in crystalline oxides and hydroxides, r²SCAN's median miss was 20%, which misses our bar of 15%, LAK's 20% and HSE06's 18%. r²SCAN's were 20 to 26% too small at three Ga, 43% at the one Zn, and up to 17% too large at three O. With semicore potentials, which we tried afterwards, its median miss was 18%. We found none at In or H, or in a film.", "series": "Quadrupole couplings: added H atoms in amorphous In–Ga–Zn oxide (In:Ga:Zn = 2:2:1)", "cell": {"name": "cell 1, site 137", "atoms_with_no_defect": "In28 Ga28 Zn14 O98", "side_Å": 12.92, "film's_density_g/cm³": 5.88}, "charge": "−1", "hydrogen_is": "a hydroxyl", "atoms_within_4_Å_of_the_defect_or_described_below,_by_their_numbers_in_this_cell,_xyz_in_Å": "H 168: 0.00 0.00 0.00; O 115: 0.56 0.55 0.56; O 142: 1.50 -1.75 -0.49; O 137: -2.03 1.48 0.34; In 10: -0.66 1.61 1.96; In 7: 2.39 -0.49 0.98; In 13: -0.31 -2.74 -0.40; O 113: -2.05 -2.00 0.50; O 132: 1.60 1.47 -2.10; O 153: -1.04 -0.32 2.92; Zn 58: 1.08 2.82 -0.84; O 88: -0.91 -2.00 -2.26; In 0: 2.23 -0.80 -2.19; Ga 46: -1.91 2.34 -1.32; O 143: 0.47 3.19 0.94; Ga 28: -2.45 -1.17 2.12; O 93: 3.54 0.11 -0.80; Zn 56: 0.25 1.25 -3.46; O 123: -1.59 1.60 -2.98; O 152: 3.02 1.46 1.67; O 85: 0.66 -3.50 1.49; In 6: 0.73 -1.51 3.50; O 159: 0.88 -0.69 -3.76", "about_this_form": ["Its H is bonded as at charge +1, and metals nearby trap the two further electrons. Except in Ga-rich films with no In, such forms nearly always lie over their site's form at +1 in HSE06, even with the Fermi level at the conduction edge.", "The film doesn't go back once this defect is undone, so its changes include a lasting rearrangement."], "nuclei": [{"nucleus": "²H of atom 168", "is": "a hydroxyl's H", "neighbours_(and_how_many_O_each_metal_has)": "nearest O at 0.963 and 2.36 Å; its O has In at 2.14 Å (6 O), In at 2.15 Å (5 O)", "C_Q_MHz": {"r²SCAN": 0.31, "LAK": 0.311, "HSE06": 0.313}, "η": {"r²SCAN": 0.03, "LAK": 0.03, "HSE06": 0.03}}, {"nucleus": "¹⁷O of atom 115", "is": "a hydroxyl's O", "neighbours_(and_how_many_O_each_metal_has)": "In at 2.14 Å (6 O), In at 2.15 Å (5 O); H at 0.963 Å", "from_the_defect_Å": 0.96, "in_the_perfect_film": "In at 2.01 Å (4 O), In at 2.10 Å (5 O), In at 2.13 Å (5 O)", "moved_from_there_Å": 3.02, "in_the_perfect_film_in_r²SCAN": {"C_Q_MHz": 4.54, "η": 0.67}, "C_Q_MHz": {"r²SCAN": -7.24, "LAK": -7.55, "HSE06": -7.22}, "η": {"r²SCAN": 0.51, "LAK": 0.43, "HSE06": 0.55}}, {"nucleus": "¹¹⁵In of atom 6", "is": "a metal with a share of the trapped electrons", "neighbours": "O at 2.21, 2.21 and 2.26 Å; nearest metal In at 3.15 Å", "from_the_defect_Å": 3.88, "in_the_perfect_film": "O at 2.01, 2.06, 2.09 and 2.15 Å; nearest metal Ga at 3.25 Å", "moved_from_there_Å": 0.54, "s_electrons_gained_in_r²SCAN": 0.2, "in_the_perfect_film_in_r²SCAN": {"C_Q_MHz": -285, "η": 0.63}, "C_Q_MHz": {"r²SCAN": -219, "LAK": -238, "HSE06": -234}, "η": {"r²SCAN": 0.94, "LAK": 0.85, "HSE06": 0.93}}], "other_atoms_within_4_Å": {"columns": "the atom (and its neighbours), its distance from the defect in Å, C_Q in MHz in the perfect film in r²SCAN, the same here in r²SCAN, LAK and HSE06, and η here in r²SCAN", "rows": ["O 142 (In3) 2.36 4.92 4.67 4.29 4.90 0.23", "O 137 (InGa2) 2.54 5.13 4.93 4.54 5.15 0.47", "In 10 (6 O, was 5 O) 2.62 296 111 110 119 0.82", "In 7 (5 O) 2.63 310 -148 -144 -156 0.13", "In 13 (5 O) 2.78 -91 71 71 76 0.84", "O 113 (In2Ga) 2.91 3.47 4.28 3.94 4.48 0.79", "O 132 (In2Zn2) 3.03 3.02 3.35 3.12 3.49 0.15", "O 153 (In2Ga) 3.11 5.05 3.49 3.32 3.65 0.53", "Zn 58 (4 O) 3.14 -22.4 -29.3 -29.8 -30.5 0.58", "O 88 (InGaZn) 3.16 4.79 4.42 4.11 4.59 0.52", "In 0 (5 O) 3.23 -224 -209 -208 -221 0.38", "Ga 46 (4 O) 3.30 -18.2 -18.4 -18.2 -19.0 0.48", "O 143 (InGaZn2) 3.36 1.96 3.06 2.94 3.11 0.38", "Ga 28 (4 O) 3.45 12.9 -13.4 -13.3 -14.0 0.66", "O 93 (In3Ga) 3.63 4.07 3.78 3.52 4.00 0.33", "Zn 56 (4 O) 3.69 18.2 16.6 16.9 17.3 0.56", "O 123 (InGaZn) 3.74 5.32 5.27 4.91 5.44 0.70", "O 152 (In3Ga, was In2Ga) 3.74 -4.28 -4.55 -4.36 -4.67 0.74", "O 85 (In2Ga) 3.86 -3.68 -3.60 -3.50 3.75 0.97", "O 159 (In2GaZn) 3.92 3.20 3.09 2.92 3.20 0.93"]}, "run_times": ["r²SCAN ground state, with core levels and field gradients, in VASP, 2 runs (168 to 169 atoms): 822 to 900 s each on 16 vCPUs (AMD EPYC, Intel Xeon).", "LAK ground state, with core levels and field gradients, in VASP (169 atoms): 753 s on 16 vCPUs (AMD EPYC).", "HSE06 ground state, with core levels and field gradients, in VASP (169 atoms): 2,789 s on 16 vCPUs (AMD EPYC)."]}